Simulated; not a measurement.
{"formula": "Hf4Fe4Si7", "space_group": "I4/mmm", "property": "magnetic ground state among collinear orders", "method": {"name": "r²SCAN", "program": "dft", "known_error": "On metals of V to Ni other than oxides and halides in our tests, it told rightly whether a magnet has a net moment or is an antiferromagnet in 82 of 96, made strong magnets' net moments 14% too large on average, and gave moments to 13 of 22 that have no magnetic order. Its competing phases and elements may have used one too. Put on one zero, their energies agreed within 0.13 meV per atom in nine of ten, but about one magnetic run in fifty ended in another state."}, "notes": ["The moments are spins alone, and a site's is that within a sphere whose radius is about 0.4 of its atom's shortest bond.", "The values with spin–orbit coupling rest on a further run, with no atom moved and the spins started along c. All the others leave it out.", "r²SCAN can give a metal moments that are too large, or that the real one lacks, and can choose the wrong order."], "caution": "Some of these results are doubtful; see the notes after them.", "values": {"magnetic_order": "antiferromagnetic", "kind_of_order_is_decided_in_this_method": true, "net_moment_μB_per_formula_unit": 0.0, "site_moments_μB": {"Fe": [1.64, -1.64]}, "with_spin_orbit": {"sizes_of_spin_moments_μB": {"Fe": 1.64}}, "without_it_on_the_same_k_points": {"sizes_of_spin_moments_μB": {"Fe": 1.64}}, "list_of_orders": [{"order": "the ground state's order (spins opposed in none of the Fe–Fe pairs at 2.47 Å, all at 3.74 Å and all at 3.85 Å)", "energy_meV_per_magnetic_atom": -41}, {"order": "spins opposed in none of the Fe–Fe pairs at 2.47 Å, none at 3.74 Å and all at 3.85 Å", "energy_meV_per_magnetic_atom": -21}, {"order": "spins opposed in none of the Fe–Fe pairs at 2.47 Å, all at 3.74 Å and half at 3.85 Å", "energy_meV_per_magnetic_atom": -21}, {"order": "spins opposed in none of the Fe–Fe pairs at 2.47 Å, half at 3.74 Å and half at 3.85 Å", "energy_meV_per_magnetic_atom": -16.3}, {"order": "parallel spins", "energy_meV_per_magnetic_atom": 0}, {"order": "spins opposed in all of the Fe–Fe pairs at 2.47 Å, all at 3.74 Å and all at 3.85 Å", "energy_meV_per_magnetic_atom": 151}]}, "structure": {"cell": {"a": 13.011, "c": 4.953}, "sites": [["Hf", "8h", 0.3633, 0.3633, 0], ["Hf", "8i", 0.1961, 0, 0], ["Fe", "16k", 0.1483, 0.6483, 0.25], ["Si", "4e", 0, 0, 0.2493], ["Si", "8h", 0.2092, 0.2092, 0], ["Si", "8i", 0.4093, 0, 0], ["Si", "8j", 0.2024, 0.5, 0]], "relaxed_in": "r²SCAN", "starting_structure": "a calculated one from the Materials Cloud three-dimensional crystals database, as copied in the data set Massive Atomic Diversity"}, "ground_state": {"method": "r²SCAN", "program": "dft", "energy_above_hull_meV_per_atom": 0}, "notes_on_the_results": {"notes": ["By their coarse meshes of k-points, the list's energies can be several meV off.", "Spins are parallel out to 2.48 Å, and opposed in all of the Fe–Fe pairs at 3.74 Å and in all at 3.86 Å.", "This is the lowest state found from 35 collinear starts. The list's distances and energies, per Fe, are from rougher runs with fewer k-points, on the structure relaxed from parallel spins. With the two compared states relaxed and with the full k-points, this state lies 41 meV per Fe below parallel spins. The list leaves out further states, from −13.9 up."]}}